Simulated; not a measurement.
{"material": "amorphous SiO₂/largely crystalline HfO₂ with an oxide layer of V, at 3.6×10¹⁴ cations/cm²", "family": "thinner and thicker dipole layers between amorphous silica and largely crystalline hafnia", "design": {"dopant": "V", "codopant": null, "share": 50, "cations": 4}, "added_cations_1e14_per_cm2": {"V": 3.63}, "method": "Learned potentials made this structure. NEP89 quenched the two films, and PET-MAD relaxed them, and then, with every mass set to 25 u, melted the middle of the stack at 5000 K, held it at 3200 K for 4.5 ps, cooled it to 1400 K in 9 ps and then to 100 K, and relaxed it. r²SCAN at 500 eV (PAW, Γ point, dipole correction) then relaxed it for up to 12 steps, towards 0.12 eV/Å. Atoms tagged 0 stayed where the potentials put them, and those tagged 2 moved as one body. The undoped stacks' and crystalline oxides' values were calculated beforehand in the DFT code, with the same PAW files. A threshold shift is the vacuum step of a blank, which is the same stack with a layer of HfO₂, less this stack's. The blank's layer has as many cations as this one. What HSE06 adds to the blank is taken from a blank with eight. No cell was tested for whether bonds still join the silica to the hafnia.", "check_against_measurements": "At this dose the method failed its check. With La, Al and Y, mean shifts from the blank were 0.165 V off, where predicting no shift gives 0.166, though the three came out in the measured order. From the stack with no layer, which wasn't the check's zero, they were 0.05 V off. The measured values were interpolated or scaled from other doses, and the other elements and quantities are unchecked at this one. No measured shift was compared for V.", "limits": "There is no silicon channel, gate metal or fixed charge, and the layer was put at the interface by hand. The potentials have no explicit long-range electrostatics. PET-MAD's energies favour large dipoles more than r²SCAN's do, so it probably exaggerates differences between layers. The slab's free faces can set its gap. The melt's height is fixed by an assumed volume for each oxide, which the added thickness mostly repeats.", "note": "This is one small glass. Its step scatters from glass to glass by 0.6 to 1.2 V, depending on the layer, so only the mean of many is a prediction. A state's shares are as the DFT code divides it among the atoms, and another division would give other shares.", "zero_of_the_shifts": "The blank only adds HfO₂ to HfO₂, which should shift nothing, yet its vacuum step lies 0.21 ± 0.05 V from that of the stack with no layer, for an unknown cause. So the zero of these shifts is unsure by about that much, and those from the blank were mostly more negative than the measured ones. This layer's mean shift is negative from the blank and positive from the stack with no layer, so the calculation doesn't show which way it moves a threshold.", "threshold_shift_of_all_cells_V": {"mean": -0.183, "standard_error": 0.064, "cells": 127, "mean_from_the_stack_with_no_layer": 0.032}, "r2SCAN": {"vacuum_step_hafnia_less_silica_eV": -1.394, "slab_gap_eV": 2.563, "highest_filled_state_shares": {"Si": 0.0, "O": 0.95, "Hf": 0.05, "V": 0.0}, "lowest_empty_state_shares": {"Si": 0.02, "O": 0.26, "Hf": 0.02, "V": 0.7}, "threshold_shift_V": -0.427, "largest_force_left_eV_per_angstrom": 0.751, "dopants": {"V": {"effective_coordination_number": 4.08, "oxygen_bond_angstrom": 1.743, "share_of_its_oxygens_on_Si": 0.28, "share_of_its_oxygens_on_Hf": 0.61}}, "Si_O_Si_bridges": 43, "oxygens_on_one_Si": 10, "O_O_bonds": 0}, "structure_from_the_learned_potentials": {"cell_angstrom": [10.5, 10.5, 28.0], "elements": "Si Si Si O O O O O Si O O O O O O O O O Si O Si O O O Si O O O O O Si O Si O O Si Si O Si Si Si O O O Si O O O Si O O Si O Si Si O O O O O O O O Si O O O Si Si O Si Si Hf O O Hf Hf O Hf O O O O O O Hf O Hf O Hf Hf O O Hf Hf O O O O Hf O O Hf O O O O Hf Hf Hf O Hf O O O O O Hf O O O O O Hf O Hf Hf O Hf O O O Hf O Hf O O O O O Hf O O O O O O V V O O O V O O O O V", "tags": "10100011001001011011010010101011010110001111011001101101000110010101100012212221222112122222121212221112112111221111212111212122111122222121112111111111111111", "positions_angstrom": [[5.165, 7.927, 11.416], [5.356, 6.507, 5.779], [5.444, 1.784, 9.108], [4.18, 5.397, 5.618], [1.628, 4.806, 5.546], [1.114, 8.47, 7.713], [4.667, 2.843, 10.043], [6.462, 4.177, 11.496], [8.049, 5.33, 5.991], [6.78, 2.412, 8.444], [5.025, 1.035, 14.676], [6.089, 2.103, 5.927], [2.906, 4.525, 7.842], [4.004, 4.551, 12.066], [0.042, 10.028, 5.914], [6.716, 3.383, 14.105], [6.433, 7.303, 12.203], [6.75, 5.894, 5.186], [3.262, 5.544, 9.057], [5.052, 9.42, 12.015], [1.043, 8.726, 6.121], [5.374, 8.016, 9.792], [2.514, 9.02, 5.562], [9.442, 9.755, 8.247], [0.28, 1.909, 9.371], [4.476, 9.098, 7.465], [9.928, 0.937, 10.349], [7.927, 3.803, 6.499], [9.156, 9.742, 12.114], [8.487, 1.21, 6.696], [9.379, 4.225, 10.624], [1.732, 2.152, 10.039], [0.017, 8.71, 8.871], [0.071, 4.934, 11.397], [3.513, 2.834, 5.905], [8.7, 9.565, 13.658], [7.374, 4.107, 12.828], [0.571, 7.324, 5.46], [4.574, 1.642, 6.278], [4.758, 7.742, 8.299], [5.003, 4.193, 10.847], [9.828, 10.233, 14.56], [5.747, 0.584, 10.151], [3.129, 0.075, 10.481], [0.358, 5.767, 5.899], [8.75, 3.511, 12.064], [9.884, 3.226, 9.464], [5.62, 6.753, 7.362], [9.351, 6.058, 8.425], [2.319, 5.547, 10.378], [8.6, 5.228, 9.633], [4.083, 9.208, 5.884], [4.777, 5.285, 9.662], [2.954, 5.787, 11.887], [9.804, 0.37, 7.118], [9.726, 7.379, 9.222], [4.896, 7.964, 5.16], [0.142, 5.61, 7.52], [4.504, 1.344, 7.883], [4.034, 1.397, 12.23], [0.096, 5.17, 14.751], [0.369, 1.413, 7.823], [4.37, 0.25, 5.46], [7.223, 7.033, 13.6], [9.456, 5.36, 5.164], [0.605, 9.16, 10.305], [3.315, 7.041, 8.465], [10.441, 10.246, 11.299], [4.564, 0.21, 11.21], [8.207, 6.273, 7.311], [3.06, 4.377, 6.219], [7.349, 2.369, 6.908], [6.593, 7.757, 16.798], [9.935, 5.172, 22.784], [6.438, 7.979, 22.839], [8.097, 1.23, 18.247], [1.189, 9.13, 22.408], [9.937, 10.422, 22.785], [8.186, 3.88, 22.413], [0.722, 6.016, 16.928], [1.187, 7.66, 21.018], [1.185, 5.136, 20.826], [2.936, 5.173, 22.78], [3.355, 4.138, 18.503], [8.269, 6.663, 17.282], [2.937, 1.297, 21.31], [2.276, 1.302, 16.382], [8.189, 9.129, 22.413], [6.434, 2.73, 22.84], [6.436, 1.293, 21.315], [1.186, 3.88, 22.408], [8.184, 2.409, 21.026], [1.93, 2.809, 12.56], [2.938, 6.546, 21.31], [7.957, 4.957, 18.46], [4.695, 10.386, 20.827], [6.366, 0.516, 19.013], [2.938, 7.983, 22.835], [4.692, 5.137, 20.828], [4.687, 3.88, 22.41], [9.897, 0.806, 19.22], [0.132, 2.699, 14.668], [0.803, 9.662, 18.938], [8.188, 7.659, 21.024], [9.598, 1.916, 16.865], [8.23, 4.264, 16.389], [8.186, 5.133, 20.83], [4.648, 5.753, 18.666], [9.804, 7.981, 16.858], [0.364, 0.929, 15.722], [4.689, 7.661, 21.022], [9.935, 1.294, 21.312], [6.303, 7.226, 14.92], [7.061, 1.459, 16.338], [2.812, 6.491, 19.2], [5.453, 9.71, 16.608], [8.186, 10.384, 20.83], [6.408, 3.442, 16.088], [6.436, 5.17, 22.787], [5.081, 7.861, 18.189], [5.822, 5.177, 17.088], [10.32, 7.948, 18.776], [1.185, 10.386, 20.826], [10.177, 3.908, 16.334], [9.94, 7.982, 22.836], [4.642, 9.866, 18.618], [4.69, 9.13, 22.41], [1.185, 2.409, 21.019], [1.475, 5.036, 18.629], [3.793, 7.169, 11.841], [8.09, 9.116, 16.838], [1.422, 3.425, 17.34], [6.438, 6.544, 21.314], [4.687, 2.411, 21.02], [9.936, 6.545, 21.312], [6.437, 10.42, 22.789], [2.938, 10.423, 22.778], [8.547, 7.956, 13.877], [2.935, 2.732, 22.834], [0.756, 7.918, 15.242], [0.535, 4.082, 13.106], [3.421, 1.376, 18.81], [9.937, 2.732, 22.837], [6.526, 6.13, 19.32], [7.31, 3.048, 18.419], [3.011, 6.387, 15.664], [2.736, 9.403, 18.731], [3.084, 2.415, 17.472], [1.475, 6.41, 15.203], [1.918, 5.705, 13.154], [4.512, 2.752, 16.64], [7.231, 10.172, 14.023], [6.195, 0.254, 15.358], [0.288, 9.833, 17.035], [7.834, 5.552, 13.389], [9.921, 4.594, 18.588], [1.135, 0.334, 12.258], [2.355, 1.434, 11.56]]}, "structure_after_r2SCAN": {"cell_angstrom": [10.5, 10.5, 28.0], "elements": "Si Si Si O O O O O Si O O O O O O O O O Si O Si O O O Si O O O O O Si O Si O O Si Si O Si Si Si O O O Si O O O Si O O Si O Si Si O O O O O O O O Si O O O Si Si O Si Si Hf O O Hf Hf O Hf O O O O O O Hf O Hf O Hf Hf O O Hf Hf O O O O Hf O O Hf O O O O Hf Hf Hf O Hf O O O O O Hf O O O O O Hf O Hf Hf O Hf O O O Hf O Hf O O O O O Hf O O O O O O V V O O O V O O O O V", "tags": "10100011001001011011010010101011010110001111011001101101000110010101100012212221222112122222121212221112112111221111212111212122111122222121112111111111111111", "positions_angstrom": [[5.36, 7.842, 11.368], [5.356, 6.507, 5.779], [5.467, 1.74, 9.101], [4.18, 5.397, 5.618], [1.628, 4.806, 5.546], [1.114, 8.47, 7.713], [4.652, 2.779, 10.032], [6.677, 3.925, 11.253], [8.049, 5.33, 5.991], [6.78, 2.412, 8.444], [5.26, 0.775, 14.431], [6.089, 2.103, 5.927], [2.906, 4.525, 7.842], [4.349, 4.577, 12.044], [0.042, 10.028, 5.914], [7.017, 2.965, 13.811], [6.598, 7.034, 12.009], [6.75, 5.894, 5.186], [3.338, 5.522, 9.044], [5.415, 9.317, 12.021], [1.043, 8.726, 6.121], [5.454, 7.988, 9.747], [2.514, 9.02, 5.562], [9.442, 9.755, 8.247], [0.533, 1.921, 9.335], [4.476, 9.098, 7.465], [10.06, 1.091, 10.32], [7.927, 3.803, 6.499], [9.214, 9.774, 11.888], [8.487, 1.21, 6.696], [9.703, 4.234, 10.608], [2.042, 1.665, 9.797], [0.017, 8.71, 8.871], [0.056, 5.147, 11.596], [3.513, 2.834, 5.905], [8.904, 9.24, 13.373], [7.612, 3.785, 12.568], [0.571, 7.324, 5.46], [4.574, 1.642, 6.278], [4.758, 7.742, 8.299], [5.181, 4.123, 10.74], [10.062, 9.763, 14.323], [5.868, 0.546, 10.113], [3.363, -0.228, 10.593], [0.358, 5.767, 5.899], [9.002, 3.268, 11.805], [10.679, 3.424, 9.626], [5.62, 6.753, 7.362], [9.351, 6.058, 8.425], [2.489, 5.47, 10.432], [8.791, 5.027, 9.548], [4.083, 9.208, 5.884], [4.885, 5.221, 9.564], [3.226, 5.743, 11.88], [9.804, 0.37, 7.118], [9.709, 7.38, 9.245], [4.896, 7.964, 5.16], [0.142, 5.61, 7.52], [4.504, 1.344, 7.883], [4.21, 1.282, 12.201], [0.603, 4.84, 14.816], [0.369, 1.413, 7.823], [4.37, 0.25, 5.46], [7.485, 6.735, 13.341], [9.456, 5.36, 5.164], [0.692, 9.236, 10.225], [3.315, 7.041, 8.465], [10.54, 10.334, 11.206], [4.803, 0.073, 11.248], [8.207, 6.273, 7.311], [3.06, 4.377, 6.219], [7.349, 2.369, 6.908], [7.079, 7.573, 16.596], [10.32, 4.879, 22.446], [6.823, 7.686, 22.502], [8.486, 0.675, 17.846], [1.573, 8.837, 22.071], [10.322, 10.129, 22.448], [8.57, 3.587, 22.076], [1.187, 6.113, 16.882], [1.572, 7.368, 20.68], [1.57, 4.843, 20.488], [3.32, 4.88, 22.442], [3.699, 3.858, 18.198], [8.705, 6.426, 16.968], [3.322, 1.004, 20.972], [2.587, 1.088, 16.055], [8.573, 8.836, 22.075], [6.818, 2.437, 22.503], [6.82, 1.0, 20.977], [1.571, 3.588, 22.07], [8.569, 2.116, 20.689], [2.144, 2.811, 12.114], [3.322, 6.254, 20.972], [8.295, 4.599, 18.077], [5.08, 10.093, 20.49], [6.716, 0.246, 18.717], [3.322, 7.69, 22.498], [5.077, 4.844, 20.49], [5.072, 3.587, 22.073], [10.296, 0.584, 18.856], [0.425, 2.384, 14.273], [1.28, 9.589, 18.531], [8.572, 7.366, 20.686], [10.009, 1.427, 16.421], [8.558, 3.966, 16.008], [8.57, 4.84, 20.492], [5.027, 5.426, 18.329], [10.29, 7.764, 16.63], [0.787, 0.555, 15.178], [5.074, 7.368, 20.684], [10.319, 1.001, 20.975], [6.719, 7.024, 14.737], [7.428, 1.079, 15.972], [3.224, 6.213, 18.882], [5.771, 9.416, 16.358], [8.57, 10.091, 20.493], [6.763, 3.039, 15.821], [6.821, 4.878, 22.449], [5.555, 7.548, 17.939], [6.204, 4.741, 16.823], [10.7, 7.949, 18.543], [1.57, 10.093, 20.488], [10.45, 3.372, 16.109], [10.324, 7.689, 22.498], [5.072, 9.471, 18.372], [5.075, 8.837, 22.073], [1.569, 2.116, 20.681], [1.846, 4.8, 18.312], [3.955, 7.179, 11.836], [8.49, 9.023, 16.834], [1.823, 3.274, 16.939], [6.823, 6.251, 20.976], [5.072, 2.118, 20.683], [10.32, 6.252, 20.974], [6.822, 10.127, 22.451], [3.323, 10.13, 22.441], [8.852, 7.624, 13.385], [3.319, 2.44, 22.496], [1.231, 7.67, 14.932], [0.842, 4.005, 13.004], [3.448, 1.169, 18.641], [10.322, 2.439, 22.5], [6.913, 5.783, 18.98], [7.817, 2.625, 17.984], [3.476, 6.108, 15.631], [3.188, 9.11, 18.384], [3.387, 2.144, 17.224], [1.931, 6.168, 15.142], [2.246, 5.558, 13.158], [4.928, 2.308, 16.556], [7.439, 9.746, 13.829], [6.425, -0.052, 15.082], [0.797, 9.584, 16.614], [8.001, 5.226, 13.184], [10.282, 4.275, 18.155], [1.246, 0.327, 12.229], [2.57, 1.266, 11.43]]}, "run_times": ["melt and quench of 2 cells with the learned potential PET-MAD, 64 runs (158 atoms): 4,164 to 5,514 s each on 4 vCPUs (AMD EPYC).", "r²SCAN relaxation, 128 runs (158 atoms): 107 to 878 s each on 16 vCPUs (AMD EPYC, Intel Xeon).", "HSE06 single point, 4 runs (158 atoms): 490 to 1,251 s each on 16 vCPUs (AMD EPYC, Intel Xeon)."]}